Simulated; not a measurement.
{"formula": "Li3CrO4", "space_group": "P2_12_12_1", "property": "infrared spectrum", "method": {"name": "r²SCAN+U (U = 1 eV on Cr), from the harmonic vibrations at Γ and the Born charges, with those charges from Berry phases, and with the electronic permittivity in HSE06", "program": "dft", "known_error": "In our tests of r²SCAN on 200 measured infrared and Raman lines of 41 crystals, half of the frequencies were within 1.6% and nine in ten within 7%, soft ones worst, but no intensity was compared with a measurement; none of those tests was on a magnet."}, "notes": ["In our tests HSE06's electronic permittivity was 5% below the measured one in MnO, and 7 to 25% below PBEsol+U's in four oxides.", "By symmetry, the optical modes are 24A, seen in Raman spectra alone; and 23B1 + 23B2 + 23B3, seen in both Raman and infrared spectra.", "Only a few kinds of bond are examined in naming a mode's motion, so it may also stretch others.", "The lines are at their harmonic, transverse frequencies. Stability away from Γ wasn't calculated. Intensities are areas, averaged over directions and for a mole of the formula as it's written. A relative one has the largest as 100, and is null where symmetry forbids the line. Brackets give the direction of the field that is absorbed. Only the main shares of the kinetic energy are given.", "The remaining notes are on the crystal's structure and ground state.", "r²SCAN+U can choose the wrong magnetic order, or give one to a crystal that really has none.", "With a U, an order of the d orbitals can distort a crystal far more than it really does."], "caution": "The crystal's structure or ground state is in some doubt; see the notes after the results.", "structure": {"cell": {"a": 5.026, "b": 6.281, "c": 10.775}, "sites": [["Li", "4a", 0.1872, 0.2465, 0.4156], ["Li", "4a", 0.1926, 0.754, 0.4168], ["Li", "4a", 0.1973, 0.0034, 0.172], ["Cr", "4a", 0.1847, 0.4974, 0.6637], ["O", "4a", 0.1548, 0.9981, 0.8375], ["O", "4a", 0.1993, 0.2818, 0.0896], ["O", "4a", 0.2043, 0.4972, 0.3122], ["O", "4a", 0.2146, 0.7256, 0.0879]], "relaxed_in": "r²SCAN+U (U = 1 eV on Cr)", "starting_structure": "a calculated one from the Materials Cloud three-dimensional crystals database, as copied in the data set Massive Atomic Diversity"}, "values": {"infrared_active_lines": 69, "strongest_line_cm-1": 775, "its_intensity_km_per_mol": 600, "total_intensity_km_per_mol": 4877, "highest_polar_longitudinal_frequency_cm-1": 937, "lines": [{"frequency_cm-1": 80, "symmetry": "A", "relative_intensity": null, "raman_active": true, "kinetic_energy": "O 47%, Cr 40%", "motion": "shifts CrO₄ groups"}, {"frequency_cm-1": 92, "symmetry": "B1 (∥ c)", "relative_intensity": 0, "raman_active": true, "kinetic_energy": "Cr 44%, O 44%", "motion": "shifts CrO₄ groups"}, {"frequency_cm-1": 121, "symmetry": "B1 (∥ c)", "relative_intensity": 0, "raman_active": true, "kinetic_energy": "O 62%, Li 21%, Cr 18%"}, {"frequency_cm-1": 126, "symmetry": "A", "relative_intensity": null, "raman_active": true, "kinetic_energy": "O 50%, Cr 42%", "motion": "shifts CrO₄ groups"}, {"frequency_cm-1": 126, "symmetry": "B2 (∥ b)", "relative_intensity": 0, "raman_active": true, "kinetic_energy": "Cr 48%, O 42%", "motion": "shifts CrO₄ groups"}, {"frequency_cm-1": 129, "symmetry": "B3 (∥ a)", "relative_intensity": 0, "raman_active": true, "kinetic_energy": "O 56%, Cr 34%", "motion": "shifts CrO₄ groups"}, {"frequency_cm-1": 137, "symmetry": "A", "relative_intensity": null, "raman_active": true, "kinetic_energy": "O 57%, Cr 28%"}, {"frequency_cm-1": 144, "symmetry": "B1 (∥ c)", "relative_intensity": 0, "raman_active": true, "kinetic_energy": "O 51%, Cr 36%"}, {"frequency_cm-1": 156, "symmetry": "B3 (∥ a)", "relative_intensity": 0, "raman_active": true, "kinetic_energy": "O 69%, Li 23%", "motion": "turns CrO₄ groups"}, {"frequency_cm-1": 163, "symmetry": "B3 (∥ a)", "relative_intensity": 0, "raman_active": true, "kinetic_energy": "Cr 48%, O 44%", "motion": "shifts CrO₄ groups"}, {"frequency_cm-1": 165, "symmetry": "B2 (∥ b)", "relative_intensity": 0, "raman_active": true, "kinetic_energy": "Cr 52%, O 44%", "motion": "shifts CrO₄ groups"}, {"frequency_cm-1": 182, "symmetry": "A", "relative_intensity": null, "raman_active": true, "kinetic_energy": "O 67%, Cr 17%, Li 16%"}, {"frequency_cm-1": 196, "symmetry": "A", "relative_intensity": null, "raman_active": true, "kinetic_energy": "O 70%, Cr 15%", "motion": "turns CrO₄ groups"}, {"frequency_cm-1": 208, "symmetry": "B1 (∥ c)", "relative_intensity": 0, "raman_active": true, "kinetic_energy": "O 85%, Li 15%", "motion": "turns CrO₄ groups"}, {"frequency_cm-1": 211, "symmetry": "B2 (∥ b)", "relative_intensity": 0, "raman_active": true, "kinetic_energy": "O 87%", "motion": "turns CrO₄ groups"}, {"frequency_cm-1": 219, "symmetry": "B3 (∥ a)", "relative_intensity": 0, "raman_active": true, "kinetic_energy": "O 90%", "motion": "turns CrO₄ groups"}, {"frequency_cm-1": 225, "symmetry": "B2 (∥ b)", "relative_intensity": 0, "raman_active": true, "kinetic_energy": "O 87%", "motion": "turns CrO₄ groups"}, {"frequency_cm-1": 237, "symmetry": "A", "relative_intensity": null, "raman_active": true, "kinetic_energy": "O 72%, Li 21%", "motion": "bends CrO₄ groups"}, {"frequency_cm-1": 238, "symmetry": "B3 (∥ a)", "relative_intensity": 0, "raman_active": true, "kinetic_energy": "O 74%, Cr 20%", "motion": "turns CrO₄ groups"}, {"frequency_cm-1": 244, "symmetry": "B2 (∥ b)", "relative_intensity": 0, "raman_active": true, "kinetic_energy": "O 72%, Li 19%"}, {"frequency_cm-1": 246, "symmetry": "B1 (∥ c)", "relative_intensity": 0, "raman_active": true, "kinetic_energy": "O 95%", "motion": "turns CrO₄ groups"}, {"frequency_cm-1": 258, "symmetry": "A", "relative_intensity": null, "raman_active": true, "kinetic_energy": "O 79%, Li 19%", "motion": "turns CrO₄ groups"}, {"frequency_cm-1": 268, "symmetry": "B3 (∥ a)", "relative_intensity": 0, "raman_active": true, "kinetic_energy": "O 79%, Li 18%", "motion": "bends CrO₄ groups"}, {"frequency_cm-1": 281, "symmetry": "B2 (∥ b)", "relative_intensity": 1, "raman_active": true, "kinetic_energy": "O 57%, Li 30%"}, {"frequency_cm-1": 292, "symmetry": "A", "relative_intensity": null, "raman_active": true, "kinetic_energy": "Li 56%, O 36%"}, {"frequency_cm-1": 295, "symmetry": "A", "relative_intensity": null, "raman_active": true, "kinetic_energy": "Li 62%, O 33%"}, {"frequency_cm-1": 299, "symmetry": "B2 (∥ b)", "relative_intensity": 2, "raman_active": true, "kinetic_energy": "Li 56%, O 42%"}, {"frequency_cm-1": 303, "symmetry": "B3 (∥ a)", "relative_intensity": 2, "raman_active": true, "kinetic_energy": "Li 73%, O 22%"}, {"frequency_cm-1": 305, "symmetry": "B3 (∥ a)", "relative_intensity": 49, "raman_active": true, "kinetic_energy": "Li 61%, O 33%"}, {"frequency_cm-1": 305, "symmetry": "B1 (∥ c)", "relative_intensity": 0, "raman_active": true, "kinetic_energy": "O 82%, Li 17%"}, {"frequency_cm-1": 317, "symmetry": "B1 (∥ c)", "relative_intensity": 1, "raman_active": true, "kinetic_energy": "Li 67%, O 27%"}, {"frequency_cm-1": 318, "symmetry": "B2 (∥ b)", "relative_intensity": 2, "raman_active": true, "kinetic_energy": "Li 52%, O 43%"}, {"frequency_cm-1": 321, "symmetry": "A", "relative_intensity": null, "raman_active": true, "kinetic_energy": "Li 53%, O 33%"}, {"frequency_cm-1": 328, "symmetry": "B1 (∥ c)", "relative_intensity": 0, "raman_active": true, "kinetic_energy": "Li 58%, O 33%"}, {"frequency_cm-1": 331, "symmetry": "B2 (∥ b)", "relative_intensity": 10, "raman_active": true, "kinetic_energy": "Li 48%, O 44%"}, {"frequency_cm-1": 340, "symmetry": "B2 (∥ b)", "relative_intensity": 0, "raman_active": true, "kinetic_energy": "O 53%, Li 41%"}, {"frequency_cm-1": 342, "symmetry": "A", "relative_intensity": null, "raman_active": true, "kinetic_energy": "Li 55%, O 44%"}, {"frequency_cm-1": 346, "symmetry": "B3 (∥ a)", "relative_intensity": 10, "raman_active": true, "kinetic_energy": "O 57%, Li 41%"}, {"frequency_cm-1": 350, "symmetry": "B3 (∥ a)", "relative_intensity": 2, "raman_active": true, "kinetic_energy": "Li 50%, O 34%, Cr 15%"}, {"frequency_cm-1": 350, "symmetry": "B1 (∥ c)", "relative_intensity": 0, "raman_active": true, "kinetic_energy": "O 68%, Li 25%", "motion": "bends CrO₄ groups"}, {"frequency_cm-1": 355, "symmetry": "B1 (∥ c)", "relative_intensity": 0, "raman_active": true, "kinetic_energy": "O 41%, Li 33%, Cr 26%", "motion": "bends CrO₄ groups"}, {"frequency_cm-1": 359, "symmetry": "B3 (∥ a)", "relative_intensity": 29, "raman_active": true, "kinetic_energy": "O 47%, Li 43%"}, {"frequency_cm-1": 367, "symmetry": "B2 (∥ b)", "relative_intensity": 8, "raman_active": true, "kinetic_energy": "O 67%, Li 22%", "motion": "bends CrO₄ groups"}, {"frequency_cm-1": 372, "symmetry": "B3 (∥ a)", "relative_intensity": 39, "raman_active": true, "kinetic_energy": "Li 57%, O 35%"}, {"frequency_cm-1": 375, "symmetry": "A", "relative_intensity": null, "raman_active": true, "kinetic_energy": "O 43%, Li 41%, Cr 16%", "motion": "bends CrO₄ groups"}, {"frequency_cm-1": 384, "symmetry": "B2 (∥ b)", "relative_intensity": 7, "raman_active": true, "kinetic_energy": "Li 64%, O 35%"}, {"frequency_cm-1": 384, "symmetry": "B1 (∥ c)", "relative_intensity": 0, "raman_active": true, "kinetic_energy": "Li 63%, O 32%"}, {"frequency_cm-1": 388, "symmetry": "B3 (∥ a)", "relative_intensity": 3, "raman_active": true, "kinetic_energy": "O 52%, Li 41%", "motion": "bends CrO₄ groups"}, {"frequency_cm-1": 405, "symmetry": "A", "relative_intensity": null, "raman_active": true, "kinetic_energy": "O 77%, Li 20%", "motion": "bends CrO₄ groups"}, {"frequency_cm-1": 411, "symmetry": "B1 (∥ c)", "relative_intensity": 27, "raman_active": true, "kinetic_energy": "Li 64%, O 26%"}, {"frequency_cm-1": 414, "symmetry": "B1 (∥ c)", "relative_intensity": 16, "raman_active": true, "kinetic_energy": "O 55%, Li 43%"}, {"frequency_cm-1": 420, "symmetry": "A", "relative_intensity": null, "raman_active": true, "kinetic_energy": "O 52%, Li 44%"}, {"frequency_cm-1": 434, "symmetry": "B1 (∥ c)", "relative_intensity": 15, "raman_active": true, "kinetic_energy": "Li 66%, O 32%"}, {"frequency_cm-1": 435, "symmetry": "B2 (∥ b)", "relative_intensity": 33, "raman_active": true, "kinetic_energy": "Li 59%, O 32%"}, {"frequency_cm-1": 441, "symmetry": "B2 (∥ b)", "relative_intensity": 56, "raman_active": true, "kinetic_energy": "Li 80%, O 17%"}, {"frequency_cm-1": 444, "symmetry": "A", "relative_intensity": null, "raman_active": true, "kinetic_energy": "Li 58%, O 38%"}, {"frequency_cm-1": 454, "symmetry": "A", "relative_intensity": null, "raman_active": true, "kinetic_energy": "Li 81%, O 19%"}, {"frequency_cm-1": 457, "symmetry": "B3 (∥ a)", "relative_intensity": 0, "raman_active": true, "kinetic_energy": "Li 57%, O 40%"}, {"frequency_cm-1": 461, "symmetry": "B2 (∥ b)", "relative_intensity": 3, "raman_active": true, "kinetic_energy": "Li 73%, O 26%"}, {"frequency_cm-1": 462, "symmetry": "B1 (∥ c)", "relative_intensity": 57, "raman_active": true, "kinetic_energy": "Li 57%, O 41%"}, {"frequency_cm-1": 468, "symmetry": "A", "relative_intensity": null, "raman_active": true, "kinetic_energy": "Li 76%, O 24%"}, {"frequency_cm-1": 471, "symmetry": "B3 (∥ a)", "relative_intensity": 2, "raman_active": true, "kinetic_energy": "Li 78%, O 21%"}, {"frequency_cm-1": 476, "symmetry": "B2 (∥ b)", "relative_intensity": 4, "raman_active": true, "kinetic_energy": "Li 67%, O 32%"}, {"frequency_cm-1": 481, "symmetry": "B3 (∥ a)", "relative_intensity": 9, "raman_active": true, "kinetic_energy": "Li 82%, O 17%"}, {"frequency_cm-1": 482, "symmetry": "B1 (∥ c)", "relative_intensity": 3, "raman_active": true, "kinetic_energy": "Li 83%, O 16%"}, {"frequency_cm-1": 484, "symmetry": "A", "relative_intensity": null, "raman_active": true, "kinetic_energy": "Li 76%, O 24%"}, {"frequency_cm-1": 488, "symmetry": "A", "relative_intensity": null, "raman_active": true, "kinetic_energy": "Li 83%, O 16%"}, {"frequency_cm-1": 489, "symmetry": "B1 (∥ c)", "relative_intensity": 16, "raman_active": true, "kinetic_energy": "Li 77%, O 22%"}, {"frequency_cm-1": 489, "symmetry": "B3 (∥ a)", "relative_intensity": 4, "raman_active": true, "kinetic_energy": "Li 75%, O 24%"}, {"frequency_cm-1": 490, "symmetry": "B2 (∥ b)", "relative_intensity": 13, "raman_active": true, "kinetic_energy": "Li 71%, O 29%"}, {"frequency_cm-1": 497, "symmetry": "A", "relative_intensity": null, "raman_active": true, "kinetic_energy": "Li 85%"}, {"frequency_cm-1": 498, "symmetry": "B1 (∥ c)", "relative_intensity": 4, "raman_active": true, "kinetic_energy": "Li 77%, O 22%"}, {"frequency_cm-1": 499, "symmetry": "B3 (∥ a)", "relative_intensity": 3, "raman_active": true, "kinetic_energy": "Li 83%, O 16%"}, {"frequency_cm-1": 506, "symmetry": "B3 (∥ a)", "relative_intensity": 1, "raman_active": true, "kinetic_energy": "Li 67%, O 33%"}, {"frequency_cm-1": 509, "symmetry": "B1 (∥ c)", "relative_intensity": 6, "raman_active": true, "kinetic_energy": "Li 85%"}, {"frequency_cm-1": 511, "symmetry": "B2 (∥ b)", "relative_intensity": 2, "raman_active": true, "kinetic_energy": "Li 90%"}, {"frequency_cm-1": 571, "symmetry": "B2 (∥ b)", "relative_intensity": 0, "raman_active": true, "kinetic_energy": "Li 67%, O 31%"}, {"frequency_cm-1": 749, "symmetry": "B2 (∥ b)", "relative_intensity": 77, "raman_active": true, "kinetic_energy": "O 72%, Cr 25%", "motion": "stretches Cr–O antisymmetrically"}, {"frequency_cm-1": 762, "symmetry": "B1 (∥ c)", "relative_intensity": 7, "raman_active": true, "kinetic_energy": "O 81%, Cr 18%", "motion": "stretches Cr–O"}, {"frequency_cm-1": 768, "symmetry": "A", "relative_intensity": null, "raman_active": true, "kinetic_energy": "O 73%, Cr 25%", "motion": "stretches Cr–O antisymmetrically"}, {"frequency_cm-1": 774, "symmetry": "A", "relative_intensity": null, "raman_active": true, "kinetic_energy": "O 68%, Cr 30%", "motion": "stretches Cr–O antisymmetrically"}, {"frequency_cm-1": 775, "symmetry": "B3 (∥ a)", "relative_intensity": 100, "raman_active": true, "kinetic_energy": "O 75%, Cr 23%", "motion": "stretches Cr–O antisymmetrically"}, {"frequency_cm-1": 780, "symmetry": "B1 (∥ c)", "relative_intensity": 0, "raman_active": true, "kinetic_energy": "O 88%", "motion": "stretches Cr–O"}, {"frequency_cm-1": 781, "symmetry": "B3 (∥ a)", "relative_intensity": 4, "raman_active": true, "kinetic_energy": "O 96%", "motion": "stretches Cr–O"}, {"frequency_cm-1": 797, "symmetry": "B2 (∥ b)", "relative_intensity": 0, "raman_active": true, "kinetic_energy": "O 72%, Cr 26%", "motion": "stretches Cr–O antisymmetrically"}, {"frequency_cm-1": 818, "symmetry": "B1 (∥ c)", "relative_intensity": 47, "raman_active": true, "kinetic_energy": "O 72%, Cr 26%", "motion": "stretches Cr–O antisymmetrically"}, {"frequency_cm-1": 826, "symmetry": "B2 (∥ b)", "relative_intensity": 44, "raman_active": true, "kinetic_energy": "O 79%, Cr 18%", "motion": "stretches Cr–O"}, {"frequency_cm-1": 839, "symmetry": "A", "relative_intensity": null, "raman_active": true, "kinetic_energy": "O 96%", "motion": "stretches Cr–O"}, {"frequency_cm-1": 846, "symmetry": "B3 (∥ a)", "relative_intensity": 17, "raman_active": true, "kinetic_energy": "O 68%, Cr 31%", "motion": "stretches Cr–O antisymmetrically"}, {"frequency_cm-1": 854, "symmetry": "B2 (∥ b)", "relative_intensity": 16, "raman_active": true, "kinetic_energy": "O 78%, Cr 20%", "motion": "stretches Cr–O"}, {"frequency_cm-1": 858, "symmetry": "B1 (∥ c)", "relative_intensity": 52, "raman_active": true, "kinetic_energy": "O 66%, Cr 33%", "motion": "stretches Cr–O antisymmetrically"}, {"frequency_cm-1": 859, "symmetry": "A", "relative_intensity": null, "raman_active": true, "kinetic_energy": "O 68%, Cr 31%", "motion": "stretches Cr–O antisymmetrically"}, {"frequency_cm-1": 918, "symmetry": "B3 (∥ a)", "relative_intensity": 0, "raman_active": true, "kinetic_energy": "O 69%, Cr 29%", "motion": "stretches Cr–O antisymmetrically"}]}, "ground_state": {"method": "r²SCAN+U", "program": "dft", "energy_above_hull_meV_per_atom": 6, "magnetic_order": "ferromagnetic"}, "notes_on_the_results": {"notes": ["The Born charges, as means over directions and each element's atoms, are 1.12 for Li, 3.26 for Cr and −1.65 for O. A line's dipole needn't follow from the mean Born charges, since their principal values run from 0.71 to 1.38 for Li, from 2.44 to 4.02 for Cr and from −3.08 to −0.87 for O.", "The remaining notes are on the crystal's structure and ground state.", "The crystal's relaxation began in space group Pnma with 32 atoms in the primitive cell, and didn't keep that symmetry.", "The crystal lies 6 meV per atom above another structure of this formula, one from the Materials Project in space group Pmn2_1.", "In our tests on oxides of tetravalent or pentavalent Cr, so narrow a gap in r²SCAN with a U was typically a quarter of HSE06's. So it may be several times too narrow, though the only one that we could set against measurement was too wide."]}, "run_times": {"this_property": ["r²SCAN+U finite-difference Γ-point phonons with their ground state (32 atoms, 120 k-points, spin-polarised): 32 min on 16 vCPUs (AMD EPYC).", "r²SCAN+U single point with Berry-phase polarisation, 49 runs (32 atoms, 192 k-points, spin-polarised): 57 s to 2.1 min each on 16 vCPUs (AMD EPYC), summing to 74 min.", "HSE06 single point (32 atoms, 24 k-points, spin-polarised): 14 min on 16 vCPUs (AMD EPYC).", "HSE06 DFPT permittivity and Born charges with their ground state (32 atoms, 24 k-points, further k-points of its own for the field's response, spin-polarised): 6.1 min on 32 vCPUs (AMD EPYC).", "Together these used 35 vCPU-hours."]}}